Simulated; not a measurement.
{"formula": "TlInTe2", "space_group": "I4/mcm", "property": "relaxed structure and ground state", "method": {"name": "vdW-DF3-opt2", "program": "VASP 6.6.1", "in_general": "The crystal is relaxed with density functional theory in VASP, a plane-wave PAW code, using vdW-DF3-opt2, a nonlocal van der Waals functional, with spin. DFT starts from a learned potential's guess (PET-MAD or PET-OMat) where that lies near the starting structure, and from the starting structure too where the guess goes far. A few collinear magnetic orders are tried wherever a moment survives, and the relaxation keeps the starting symmetry unless such an order lowers it. All this is at 0 K, for perfectly ordered crystals, without zero-point energy, spin–orbit coupling or a Hubbard U. VASP gives the energies, forces and stresses, and our own optimiser moves the atoms and the cell, with the stress corrected for the finite cutoff.", "as_run": ["These runs have the PAW file Te_sv_GW, which has Te's 4s, 4p and 4d shells in the valence, though most of our runs in VASP freeze those."], "caveats": ["Spin–orbit coupling, which is left out, may narrow or close this gap. In our tests on 202 insulators with thallium, pooled over methods from PBE and r²SCAN to hybrids and G₀W₀, it took 0.15 eV off the gap in the median, and up to 1.0."]}, "structure": {"cell": {"a": 8.527, "c": 7.236}, "sites": [["Tl", "4a", 0, 0, 0.25], ["In", "4b", 0, 0.5, 0.25], ["Te", "8h", 0.1826, 0.6826, 0]], "relaxed_in": "vdW-DF3-opt2", "starting_structure": "a measured one from the Crystallography Open Database", "before_relaxation": {"space_group": "I4/mcm", "cell": {"a": 8.478, "c": 7.185}, "sites": [["Tl", "4a", 0, 0, 0.25], ["In", "4b", 0, 0.5, 0.25], ["Te", "8h", 0.18, 0.68, 0]]}}, "values": {"volume_Å3_per_atom": 32.88, "density_g_per_cm3": 7.25, "formation_energy_eV_per_atom": -0.353, "band_gap_eV": 0.31, "least_direct_gap_eV": 0.59, "magnetic_order": "none"}, "measured": ["Measured at an unlisted temperature: a = 8.478 Å and c = 7.185 Å (Banys et al., Materials Letters 9, 269, 1990; COD 1537729). The relaxed volume is 1.9% larger. In the measured cell, the relaxed fractional coordinates put every atom within 0.04 Å of its measured place."], "notes_on_the_results": {"notes": ["Relaxed TlInTe₂: space group I4/mcm, 8 atoms in the primitive cell, 32.88 Å³ per atom, 7.25 g/cm³", "Neighbours: Tl has 8 Te at 3.61 Å and 2 Tl at 3.62 Å. In has 4 Te at 2.85 Å [InTe₄ tetrahedron, angles 101 to 114°]. Te has 2 In at 2.85 Å (79° apart) and 4 Tl at 3.61 Å. The shortest In–In distance is 3.62 Å.", "Formation energy: −0.353 eV per atom, from hcp Tl (space group P6_3/mmc), tetragonal In (space group I4/mmm) and trigonal Te (space group P3_121).", "Magnetism: no moments survive from a start with parallel spins.", "Band gap (vdW-DF3-opt2): 0.31 eV, indirect, from the zone-boundary point k = (1, 0, 0) to a point near k = (0.5, 0.5, 0.26). The least direct gap is 0.59 eV, at a point near k = (0, 0, 0.86). Spin–orbit coupling, which is left out, may narrow or close this gap. In our tests on 202 insulators with thallium, pooled over methods from PBE and r²SCAN to hybrids and G₀W₀, it took 0.15 eV off the gap in the median, and up to 1.0. Here k is in the reciprocal axes of the conventional cell.", "These runs have the PAW file Te_sv_GW, which has Te's 4s, 4p and 4d shells in the valence, though most of our runs in VASP freeze those."]}, "run_times": {"this_calculation": ["VASP, vdW-DF3-opt2 single point (8 atoms, 3×3×3 k-mesh, spin-polarised, light settings): 1.9 min on 16 vCPUs (Intel Xeon).", "The learned potential PET-OMat, finite-difference Hessian to precondition DFT's relaxation, 2 runs (8 atoms): 9 s each on 4 vCPUs (AMD EPYC).", "VASP, vdW-DF3-opt2 relaxation, 2 runs (8 atoms): 5.5 min (72 k-points, 3 steps) and 6.9 min (3×3×3 k-mesh, 4 steps) on 16 vCPUs (AMD EPYC).", "VASP, vdW-DF3-opt2 single point with band energies (8 atoms, 72 k-points, bands at 105 k-points): 7.3 min on 16 vCPUs (AMD EPYC).", "Together these used 5.8 vCPU-hours."]}}